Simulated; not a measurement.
{"formula": "MnS", "space_group": "P6_3mc", "property": "spontaneous polarisation and its reversal", "method": {"name": "r²SCAN, by the Berry phase along a path from a relaxed non-polar structure, at 0 K", "program": "The DFT code, with our own scripts for that structure, the path, the branch and the barrier", "known_error": "In our tests on 22 ferroelectric phases, the polarisation at 0 K was typically 28% from the one measured at finite temperature and usually too high, by half or more in all five with barriers under 5 meV per atom. At worst it was 6.6 times the measured one in SrBi₂Ta₂O₉ and 3.5 times in Sn₂P₂S₆, or 1.9 and 2.3 times other published values, which we took up only after seeing those misses. No measurement tests the barrier or the field."}, "notes": ["The polarisation is the change from the reference, a non-polar structure halfway to the reversed crystal, on the one branch that the Berry phase follows over 7 points of a path from there to the crystal, which are interpolated and not relaxed. It is the charge that this route carries, and one that moves other atoms, or turns whole molecules, can give another size or the opposite sign.", "The reference was relaxed with its symmetry held, and is given with its own axes, origin and order of sites.", "The shifts of the crystal's sites run from the reference to the crystal, and are measured from the mean of the S atoms.", "The reference is the top of the path. Another route could be easier.", "Of six far references that were found, DFT was given only the two that a learned potential, PET-OMat, chose after relaxing each itself. No value here is the potential's.", "References were sought only in the cell of the crystal's magnetic order. An antipolar order that needs a larger cell wasn't tried, and could lie far lower, even below the crystal.", "Beside a near reference, a far one is taken for the top of the polar well only where a firm path with a low barrier leads to it.", "The remaining notes are on the crystal's structure and ground state.", "r²SCAN can choose the wrong magnetic order, or give one to a crystal that really has none."], "caution": "Some of these results are doubtful; see the notes after them.", "structure": {"cell": {"a": 3.92, "c": 6.426}, "sites": [["Mn", "2b", "1/3", "2/3", 0], ["S", "2b", "1/3", "2/3", 0.3744]], "relaxed_in": "r²SCAN", "starting_structure": "a calculated one from the Materials Project"}, "values": {"spontaneous_polarisation_μC_per_cm2": 59.5, "switching_barrier_upper_bound_meV_per_atom": 67.4, "polar_well_depth_upper_bound_meV_per_atom": 67.4, "ideal_switching_field_upper_bound_MV_per_cm": 27.0, "its_components_along_the_axes_μC_per_cm2": {"c": 59.5}, "quanta_between_branches_μC_per_cm2": {"c": 120}, "shifts_along_the_polarisation_Å": {"Mn": 0.81, "S": 0.0}, "reference_band_gap_eV": 1.42, "reference_energy_above_the_crystal_meV_per_atom": 67.4, "reference_structure": {"space_group": "Pbcm", "cell": {"a": 4.241, "b": 7.238, "c": 5.317}, "sites": [["Mn", "4d", 0.2452, 0.0876, 0.25], ["S", "4d", 0.2552, 0.4229, 0.25]]}}, "ground_state": {"method": "r²SCAN", "program": "dft", "energy_above_hull_meV_per_atom": 0, "magnetic_order": "antiferromagnetic"}, "notes_on_the_results": {"notes": ["The ideal field comes from the path's steepest slope of the energy against the polarisation, with the whole crystal turning over at once. That is 3.2 times the path's mean slope, against 1.5 in a simple double well. Much of it may therefore arise because the points between the ends aren't relaxed. Real crystals switch at far lower fields, by moving the walls between domains, if they don't break down first.", "The path has a gap at every point that was calculated.", "The search went on to far references, which take a large shear, or a shift of over 1.2 Å for some atom or 0.56 Å as a root mean square. Their paths' values are printed only for comparison, since a real crystal may well not switch by so long a route.", "A far one, in space group Pbcm, lies 63.4 meV per atom above the crystal. Its unrelaxed path's barrier is 167 meV per atom, and it carries 60.9 μC/cm².", "A far one, in space group Pmma, lies 67.2 meV per atom above the crystal. Its unrelaxed path's barrier is 189 meV per atom, and it carries 59.5 μC/cm².", "The remaining notes are on the crystal's structure and ground state.", "In its magnetic order, a distortion strains the crystal by up to 0.3%, which is averaged out in the structure that is given.", "Without a U, the gap in r²SCAN of a compound with moments on an open d shell can be several times too narrow."]}, "run_times": {"this_property": ["r²SCAN relaxation, 6 runs (16 atoms, spin-polarised): from 8 s (36 k-points, 2 steps) to 23 s (36 k-points, 11 steps) on 16 vCPUs (Intel Xeon), summing to 96 s.", "r²SCAN single point, 3 runs (16 atoms, spin-polarised): from 6 s (120 k-points) to 10 s (175 k-points) on 16 vCPUs (Intel Xeon), summing to 24 s.", "r²SCAN single point with band energies, 10 runs (16 atoms, spin-polarised): from 6 s (150 k-points, bands at 14 k-points) to 29 s (175 k-points, bands at 111 k-points) on 16 vCPUs, summing to 2.5 min.", "r²SCAN single point with Berry-phase polarisation, 19 runs (16 atoms, spin-polarised): from 11 s (4×4×4 k-mesh) to 56 s (80 k-points) on 4 vCPUs, summing to 8.1 min.", "r²SCAN single point with Berry-phase polarisation, 9 runs (16 atoms, 80 k-points, spin-polarised): 9 to 27 s each on 16 vCPUs, summing to 2.2 min.", "The learned potential PET-OMat, screening of polarisation-switching paths (16 atoms, 6 paths): 24 s on 4 vCPUs (AMD EPYC).", "Together these used 2.3 vCPU-hours."]}}